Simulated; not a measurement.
{"formula": "C7H6Cl2N4", "space_group": "P2_1/c", "property": "orbital make-up of the electronic states", "method": {"name": "r²SCAN+rVV10, with Löwdin's projections of the states", "program": "our DFT code", "known_error": "In our tests on 61 crystals, our DFT code and VASP agreed within 0.05 eV on a centre and 1 point on a share nine times in ten, but another choice of orbitals often changes a share by 10 to 60% of itself, and typically moves a centre by 0.1 eV, or by 0.3 for an early metal's d and 0.7 for a metal's p."}, "notes": ["Our DFT code projects the states on free atoms' orbitals, made orthogonal by Löwdin's method, and our own script averages over energy, so counts and shares are approximate.", "A shell's centre is the mean energy of the middle 80% of its filled states, over all its element's atoms, and its marks are the means around their 10% and 90% points. Its count includes its share of the bonds, so a formally empty shell has one too.", "Energies are from the valence-band top, and states are counted down to −12 eV. A shell may have gaps between its marks, so its centre is a mean and needn't be a level. Weight in a distant band can pull a mark far out, and the centre too.", "The shares of the highest filled and the lowest empty state are means over any states that are degenerate with them. Those within 0.3 eV can differ, since a flatter band nearby can outweigh that state.", "The rest of the states lies in shells that aren't named, such as most elements' outer s, or in no orbital, as between the atoms.", "The remaining notes are on the crystal's structure and ground state.", "In a crystal of molecules, the gap in r²SCAN+rVV10 was typically 35 to 45% narrower than by G₀W₀ in our tests."], "caution": "Some of these results are doubtful; see the notes after them.", "structure": {"cell": {"a": 4.127, "b": 10.005, "c": 21.21, "beta": 98.42}, "sites": [["C", "4e", 0.0611, 0.0022, 0.418], ["C", "4e", 0.0725, 0.0125, 0.9248], ["C", "4e", 0.1717, 0.0027, 0.1258], ["C", "4e", 0.1542, 0.1389, 0.4378], ["C", "4e", 0.1704, 0.1426, 0.9438], ["C", "4e", 0.2816, 0.1366, 0.1513], ["C", "4e", 0.3112, 0.6176, 0.6553], ["H", "4e", 0.1573, 0.2154, 0.1216], ["H", "4e", 0.1809, 0.5678, 0.9532], ["H", "4e", 0.2032, 0.0113, 0.5908], ["H", "4e", 0.1988, 0.5719, 0.4496], ["H", "4e", 0.2301, 0.1488, 0.2001], ["H", "4e", 0.5456, 0.1496, 0.1531], ["N", "4e", 0.0108, 0.2481, 0.9107], ["N", "4e", 0.2315, 0.74, 0.6387], ["N", "4e", 0.3879, 0.1742, 0.4842], ["N", "4e", 0.4001, 0.19, 0.9887], ["Cl", "4e", 0.2059, 0.5389, 0.8433], ["Cl", "4e", 0.3892, 0.1036, 0.7794]], "relaxed_in": "r²SCAN+rVV10", "starting_structure": "a measured one from the Crystallography Open Database"}, "values": {"filled_shells": {"C 2p": {"electrons_per_atom": 2.6, "centre_eV": -5.02, "lower_mark_eV": -9.1, "upper_mark_eV": -1.3}, "H 1s": {"electrons_per_atom": 0.7, "centre_eV": -5.04, "lower_mark_eV": -9.2, "upper_mark_eV": -2.4}, "N 2p": {"electrons_per_atom": 3.3, "centre_eV": -4.27, "lower_mark_eV": -10.1, "upper_mark_eV": -0.5}, "Cl 3p": {"electrons_per_atom": 5.1, "centre_eV": -2.6, "lower_mark_eV": -5.9, "upper_mark_eV": -1.2}}, "shares_within_0.3_eV_of_the_valence_band_top_percent": {"C 2p": 49, "N 2p": 40, "Cl 3p": 7, "H 1s": 3, "the rest": 1}, "shares_within_0.3_eV_of_the_conduction_band_bottom_percent": {"C 2p": 50, "N 2p": 43, "Cl 3p": 2, "H 1s": 1, "the rest": 4}, "shares_of_the_highest_filled_state_percent": {"C 2p": 47, "N 2p": 41, "Cl 3p": 7, "H 1s": 3, "the rest": 2}, "shares_of_the_lowest_empty_state_percent": {"C 2p": 49, "N 2p": 45, "H 1s": 1, "Cl 3p": 1, "the rest": 4}}, "ground_state": {"method": "r²SCAN+rVV10", "program": "our DFT code", "energy_above_hull_meV_per_atom": 360, "magnetic_order": "none"}, "notes_on_the_results": {"notes": ["What a shell has below the lowest energy that is counted, as in the 2s bands of N, O and F, is left out, so its count can be short. That limit may run through a band here, so the marks and centres of N 2p may depend on it.", "The remaining notes are on the crystal's structure and ground state.", "Its volume ends 6% smaller than in the measured structure from which it began. The calculation leaves out thermal and zero-point expansion."]}, "run_times": {"this_property": ["Our DFT code, r²SCAN+rVV10 single point with density of states (76 atoms, 54 k-points, 252-point k-mesh for the density of states): 4.0 min on 16 vCPUs (Intel Xeon)."]}}